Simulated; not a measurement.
{"formula": "Zr2Fe5AlB2", "space_group": "Pbam", "property": "magnetic ground state among collinear orders", "method": {"name": "r²SCAN", "program": "dft", "known_error": "On metals of V to Ni other than oxides and halides in our tests, it told rightly whether a magnet has a net moment or is an antiferromagnet in 82 of 96, made strong magnets' net moments 14% too large on average, and gave moments to 13 of 22 that have no magnetic order. Its competing phases and elements may have used any of our builds. Put on one zero, their energies agreed within 0.13 meV per atom in nine of ten, but about one magnetic run in fifty ended in another state."}, "notes": ["The moments are spins alone, and a site's is that within a sphere whose radius is about 0.4 of its atom's shortest bond.", "A label such as Fe1 counts that element's sites, in the structure's order.", "r²SCAN puts the magnetic metals Cr, Fe and Co too low in energy beside many of their compounds, so one that has been made can seem unstable, most of all where that element is among its competing phases.", "Plain r²SCAN's moments in the antiferromagnetic metals that we tested were about right where the measured ones are large, but 1 to 2 μB too high where those are about 2 μB or less. Plain r²SCAN also gives moments, small or large, to many metals that have no magnetic order."], "caution": "Some of these results are doubtful; see the notes after them.", "structure": {"cell": {"a": 8.588, "b": 8.994, "c": 3.127}, "sites": [["Zr", "4g", 0.1896, 0.1606, 0], ["Fe", "2b", 0, 0, 0.5], ["Fe", "4h", 0.0459, 0.7192, 0.5], ["Fe", "4h", 0.2223, 0.4155, 0.5], ["Al", "2c", 0, 0.5, 0], ["B", "4g", 0.1105, 0.8736, 0]], "relaxed_in": "r²SCAN", "starting_structure": "a calculated one from the Alexandria database"}, "values": {"magnetic_order": "antiferromagnetic", "kind_of_order_is_decided_in_this_method": false, "net_moment_μB_per_formula_unit": 0.0, "site_moments_μB": {"Zr": [0.08, -0.08], "Fe1": [1.17, -1.17], "Fe3": [1.97, -1.97], "Fe2": [1.9, -1.9], "Al": [0.05, -0.05]}, "list_of_orders": [{"order": "spins opposed in none of the Fe–Fe pairs at 2.48 Å, none at 2.58 Å, all at 3.16 Å, none at 6.15 Å and all at 6.17 Å", "energy_meV_per_magnetic_atom": -2.2}, {"order": "spins opposed in all of the Fe–Fe pairs at 2.48 Å, none at 2.58 Å, none at 3.16 Å, none at 6.15 Å and all at 6.17 Å", "energy_meV_per_magnetic_atom": -1.6}, {"order": "spins opposed in half of the Fe–Fe pairs at 2.48 Å, none at 2.58 Å, none at 3.16 Å, all at 6.15 Å and half at 6.17 Å", "energy_meV_per_magnetic_atom": -0.1}, {"order": "parallel spins", "energy_meV_per_magnetic_atom": 0}, {"order": "the ground state's order (spins opposed in half of the Fe–Fe pairs at 2.48 Å, all at 2.58 Å, none at 3.16 Å, all at 6.15 Å and half at 6.17 Å)", "energy_meV_per_magnetic_atom": 0.3}]}, "ground_state": {"method": "r²SCAN", "program": "dft", "energy_above_hull_meV_per_atom": 180}, "notes_on_the_results": {"notes": ["By their coarse meshes of k-points, the list's energies can be several meV off.", "The crystal's relaxation began in space group P4/mbm with 20 atoms in the primitive cell, and didn't keep that symmetry.", "The magnetic order is undecided, since the lowest states are too close to rank with confidence. One of them has a net moment of 5.1 μB per formula unit, and the values are for another. Spins are parallel out to 2.50 Å, and opposed in all of the Fe1–Fe2 pairs at 2.56 Å and in none of the Fe2–Fe3 pairs at 2.60 Å.", "This is the lowest state found from 85 collinear starts. The list's distances and energies, per Fe, are from rougher runs with fewer k-points, on the structure relaxed from parallel spins. With the two compared states relaxed and with the full k-points, this state lies 23 meV per Fe below parallel spins. The order that is lowest in the list ends 2.4 meV per Fe above this one. The list leaves out further states, from +0.6 up.", "This order ends lower than in the list, after a relaxation that strains the crystal by up to 3.4% and shifts atoms by up to 0.19 Å."]}}